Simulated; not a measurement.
{"formula": "KNaPdH4", "space_group": "I-4m2", "property": "electric field gradients and quadrupole couplings", "method": {"name": "r²SCAN", "program": "dft", "known_error": "In our tests on 74 crystals, 83 quadrupole couplings of various elements lay typically 10% from the measured ones, and within 25% four times in five, though small ones can be far off."}, "notes": ["The gradients are for atoms at rest. Vzz is the tensor's principal value of largest size. A coupling is the size of eQVzz/h, for the isotope's tabulated quadrupole moment Q (Stone, IAEA, INDC(NDS)-0833, 2021).", "Our tests had no ²H.", "The remaining notes are on the crystal's structure and ground state.", "The gap in r²SCAN is typically 20 to 30% too narrow, by our tests."], "structure": {"cell": {"a": 5.591, "c": 7.182}, "sites": [["K", "2a", 0, 0, 0], ["Na", "2b", 0, 0, 0.5], ["Pd", "2c", 0, 0.5, 0.25], ["H", "8h", 0.2079, 0.7079, 0.25]], "relaxed_in": "r²SCAN", "starting_structure": "a calculated one from the Open Quantum Materials Database"}, "values": {"sites": {"K": {"Vzz_1e21_V_per_m2": -1.36, "asymmetry": 0.0, "isotope": "39K", "quadrupole_coupling_size_MHz": 1.98, "highest_NQR_line_MHz": 0.99}, "Na": {"Vzz_1e21_V_per_m2": -0.26, "asymmetry": 0.0, "Vzz_axis": "along c", "isotope": "23Na", "quadrupole_coupling_size_MHz": 0.648, "highest_NQR_line_MHz": 0.324}, "Pd": {"Vzz_1e21_V_per_m2": null}, "H": {"Vzz_1e21_V_per_m2": 0.96, "asymmetry": 0.1, "isotope": "2H", "quadrupole_coupling_size_MHz": 0.066, "highest_NQR_line_MHz": 0.051}}}, "ground_state": {"method": "r²SCAN", "program": "dft", "energy_above_hull_meV_per_atom": 29, "magnetic_order": "none"}, "notes_on_the_results": {"notes": ["In 10²¹ V/m², Vzz comes out as +22.2 (asymmetry 0.00) at Pd. That isn't given as a value, since it's what is left of large parts that cancel, on which our codes have disagreed."]}, "run_times": {"this_property": ["r²SCAN single point with electric field gradients (7 atoms, 7×7×7 k-mesh): 8 s on 4 vCPUs (Intel Xeon)."]}}